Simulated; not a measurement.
{"formula": "Ba3V2Se8", "space_group": "R-3m", "property": "relaxed structure and formation energy", "method": {"name": "r²SCAN+rVV10", "program": "dft", "known_error": "On compounds with a large volume per atom in our tests, it missed measured formation enthalpies by 0.06 eV per atom and volumes by 1.7% on average. Its competing phases and elements may have used one too. Put on one zero, their energies agreed within 0.13 meV per atom in nine of ten, but about one magnetic run in fifty ended in another state."}, "notes": ["The hull is built from a list of measured and predicted phases of these elements, in the same method. Most of those were relaxed by a learned potential and then loosely by DFT, which in a few left the potential's cell as it was.", "In our tests the cohesive energies of 22 transition metals missed by 0.4 eV per atom on average, and a compound carries its elements' errors in proportion.", "A label such as Ba1 counts that element's sites, in the structure's order.", "The formation energy is relative to bcc Ba, bcc V and trigonal Se.", "Our list of phases has no other structure of this formula, so none was compared."], "caution": "Some of these results are doubtful; see the notes after them.", "structure": {"cell": {"a": 6.942, "c": 27.347}, "sites": [["Ba", "3a", 0, 0, 0], ["Ba", "6c", 0, 0, 0.2099], ["V", "6c", 0, 0, 0.4075], ["Se", "6c", 0, 0, 0.3251], ["Se", "18h", 0.1595, 0.8405, 0.1052]], "relaxed_in": "r²SCAN+rVV10", "before_relaxation": {"source": "a calculated one from the Open Quantum Materials Database", "space_group": "R-3m", "cell": {"a": 6.99, "c": 27.612}, "sites": [["Ba", "3a", 0, 0, 0], ["Ba", "6c", 0, 0, 0.2104], ["V", "6c", 0, 0, 0.4079], ["Se", "6c", 0, 0, 0.3258], ["Se", "18h", 0.1587, 0.8413, 0.1053]]}}, "values": {"formation_energy_eV_per_atom": -1.508, "energy_above_hull_meV_per_atom": 14, "cohesive_energy_eV_per_atom": 4.44, "band_gap_eV": 0.97, "gap_is_direct": false, "least_direct_gap_eV": 1.17, "density_g_per_cm3": 5.0, "volume_Å3_per_atom": 29.27, "magnetic_order": "none", "dimensions_of_bonding": 3, "is_polar": false, "nearest_neighbours_Å": {"V–Se": 2.25, "Ba–Se": 3.15}, "neighbours": {"Ba1": "12 Se (6 at 3.46 and 6 at 4.01 Å)", "Ba2": "10 Se (1 at 3.15, 3 at 3.45 and 6 at 3.51 Å)", "V": "4 Se (1 at 2.25 and 3 at 2.26 Å) [VSe₄ tetrahedron]", "Se1": "1 V at 2.25 Å and 4 Ba (1 at 3.15 and 3 at 4.01 Å)", "Se2": "1 V at 2.26 Å and 4 Ba (1 at 3.45, 1 at 3.46 and 2 at 3.51 Å)"}, "lowest_mixture_of_other_formulas": [{"formula": "BaVSe3", "space_group": "Cmc2_1", "share_of_atoms": 0.769, "formation_energy_eV_per_atom": -1.487, "structure_is_from": "the Materials Project"}, {"formula": "BaSe3", "space_group": "P-42_1m", "share_of_atoms": 0.154, "formation_energy_eV_per_atom": -1.266, "structure_is_from": "the Materials Project"}, {"formula": "BaSe", "space_group": "Fm-3m", "share_of_atoms": 0.077, "formation_energy_eV_per_atom": -2.395, "structure_is_from": "the Materials Project"}], "energy_above_that_mixture_meV_per_atom": 14}, "notes_on_the_results": {"notes": ["A learned potential took the relaxation's first steps, and DFT finished it. Its relaxation looked for no distortion of lower symmetry, except any that an order of spins or orbitals brings. A separate calculation of its harmonic phonons, in the same method, gave an imaginary mode. That may mean that the crystal would distort at 0 K. These values are for the structure as given.", "Through its 12 Se, Ba1 shares faces with 8 Ba, and edges with 6 Ba and 6 V. Through its 10 Se, Ba2 shares faces with 7 Ba, edges with 3 V, and corners with 6 Ba and 4 V. Through its 4 Se, V shares edges with 6 Ba, and corners with 4 Ba.", "The relaxed crystal is itself among the listed phases, one from OQMD.", "No lower state came from starting with parallel spins.", "The band gap is indirect, from Γ to the zone-boundary point k = (0.5, 0, 0.5). The least direct gap lies at a point near k = (0.01, 0, 0.85). Here k is in the reciprocal axes of the conventional cell.", "At its size, the gap in r²SCAN+rVV10 is typically 20 to 40% too narrow, by our tests, and can be under half the real one."]}, "run_times": {"relaxation_and_ground_state": ["The learned potential PET-OMat, first guess at the structure, which DFT may not use (13 atoms): 12 s on 4 vCPUs (AMD EPYC).", "r²SCAN+rVV10 single point, 5 runs (13 atoms): from 10 s (36 k-points, light settings) to 18 s (128 k-points) on 4 vCPUs (AMD EPYC), summing to 77 s.", "r²SCAN+rVV10 relaxation (13 atoms, 25 k-points, 6 steps): 20 s on 4 vCPUs (AMD EPYC).", "r²SCAN+rVV10 relaxation (13 atoms, 108 k-points, 2 steps): 9 s on 16 vCPUs (AMD EPYC).", "r²SCAN+rVV10 single point with band energies, 2 runs (13 atoms, 108 k-points): 8 s (bands at 26 k-points) and 10 s (bands at 51 k-points) on 16 vCPUs (AMD EPYC).", "r²SCAN+rVV10 single point with band energies, 2 runs (13 atoms, 108 k-points): 15 s (bands at 7 k-points) and 18 s (bands at 6 k-points) on 4 vCPUs (AMD EPYC).", "Together these used 17 vCPU-minutes."]}}